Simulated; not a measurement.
{"film": "amorphous AlN", "guest": "Pb", "charge": "+1", "method": "Plane-wave PAW DFT in our DFT code, at Γ, in fixed periodic cells with one added atom of the guest. Many starts were proposed by a learned potential, and r²SCAN found every structure here, with a cutoff of 330 eV, coarse grids and a held total spin. Energies are single points at those structures, with a free spin and the program's search for lower electronic states, in r²SCAN, r²SCAN+rVV10 and PBEsol at 570 eV, and in HSE06 and DD-PBE0 at 510 eV. (The cutoffs are smooth, and the program's warnings quote their upper ends, 10% higher.) Another method may prefer another site, spin or path than r²SCAN's. DD-PBE0 is PBE0 with 1/ε∞ of exact exchange, here 0.23. A full shell with a wide gap was tested for a magnetic state only in r²SCAN. There is no spin–orbit coupling, and no thermal or zero-point term. A cell's highest filled and lowest empty Kohn–Sham levels are given where they lie at the guest, shifted for its images, which can put them outside the gap.", "cells": "The film is modelled by 6 periodic cells, with no surface, which were chosen from 12 for a low energy and a wide gap. First the learned potential PET-MAD-S 1.6 quenched them from the melt at a median rate of about 100 K/ps, with springs to keep hot anions from pairing. r²SCAN, in an earlier build of our DFT code, then aged each by keeping whichever of over 100 local disturbances lowered it, and r²SCAN+rVV10 relaxed it to zero stress. This record uses 3 of them.", "check_against_measurements": "This film and charge haven't been checked. In the method's main check, which it missed, singly charged ions' barriers in SiO₂ and As₂Se₃ were about a quarter too low. Six looser comparisons were from 56% too low to 31% too high, and four disputed or doubtful measurements were missed by factors of 2 to 9.", "known_errors": "Cells' barriers scatter by a median 21% of their mean. A missed chain leaves a barrier too high, and a missed site too low. Searched twice as hard from another seed, 11 barriers under 2.8 eV moved by a mean of 7% (37% at worst). Higher ones are usually too high: 11 moved by a mean of 12% (39% at worst), mostly downwards. The RPA, at r²SCAN's structures, differed from 113 full shells' barriers by a mean of 4%, and VASP's r²SCAN from 14 barriers by 1%. In cells four times as large, 9 barriers at charge +1 moved by a mean of 1.4%, and 3 other saddles weren't found again. Real films have rarer and deeper traps, and other defects, than a few small cells do.", "film_alone": {"atoms_in_a_cell": {"Al": 54, "N": 54}, "density_g_per_cm3": 3.11, "r²SCAN_permittivity_at_Γ_as_a_median_of_three_cells": {"static": 9.71, "optical": 4.26}, "gap_at_Γ_eV": {"r²SCAN": 2.81, "r²SCAN+rVV10": 2.77, "PBEsol": 2.27, "HSE06": 3.54, "DD-PBE0": 4.12}}, "definitions": "A cell's barrier is the highest top on the lowest chain of hops found that takes the guest from its lowest site to a site at least 10 Å away, and counts from the lowest site. The search, in r²SCAN, pulled the guest from the low sites in many directions, ran elastic bands between some of them, converged the saddles that mattered, and relaxed to both sides of each. The other methods were run only at the first site and r²SCAN's one or two highest tops, so they can miss their own highest. It's that atom's own barrier, with no field and no other defect. The charge is the whole cell's, and the barrier has no correction for its images. The film's strain energy is that of its atoms as they stand, with the guest taken away, over the untouched film. Its lasting change compares the last site with the first, each emptied and relaxed. Two of the film's atoms count as bonded up to 0.33 Å over their covalent radii's sum, unless both are Si, Ge, B or P and they share two or more N, O or C neighbours. A bond is listed as broken or made only if their distance also changes by over 0.5 Å, and a metal's contacts with metals, Si or Ge aren't listed.", "this_charge's_mean_energy_over_the_stablest_at_mid-gap_eV": {"r²SCAN": 0.0, "HSE06": 0.0}, "mean_barrier_eV": {"r²SCAN": 4.47, "r²SCAN+rVV10": 4.5, "PBEsol": 4.24, "HSE06": 4.38, "DD-PBE0": 4.4}, "methods_spread_percent_of_r²SCAN's": 6, "methods_agree_on_the_cells'_order": true, "rates": {"about": "log₁₀ of the rate a second of such a move, from each method's mean barrier, with an assumed prefactor of 10¹³ a second, no field, and the film and the charge unchanged. An error of 0.2 eV is 1.5 powers of ten at 400 °C.", "100 °C": {"r²SCAN": -47.4, "r²SCAN+rVV10": -47.8, "PBEsol": -44.3, "HSE06": -46.2, "DD-PBE0": -46.4, "r²SCAN's_slowest_and_fastest_cells": [-55.9, -41.1]}, "400 °C": {"r²SCAN": -20.5, "r²SCAN+rVV10": -20.7, "PBEsol": -18.7, "HSE06": -19.8, "DD-PBE0": -19.9, "r²SCAN's_slowest_and_fastest_cells": [-25.2, -17.0]}}, "by_cell": {"cell 1": {"search": "5 paths that a learned potential proposed, 319 pulls and 21 bands met 96 sites and 26 converged saddles, in 11,516 force calls, of which the last 4,723 gained little or nothing.", "barrier_eV": {"r²SCAN": 5.1, "r²SCAN+rVV10": 5.08, "PBEsol": 4.64, "HSE06": 5.1, "DD-PBE0": 5.09}, "r²SCAN": {"lowest_site": {"film's_bonds_changed": {"broken": {"Al–N": 4}, "made": {"Al–N": 5}}, "neighbours_Å": "N 2.20, N 2.30, Al 2.67, Al 2.94, Al 3.20", "guest's_Bader_charge_e": 0.34, "cell's_moment_μB": 1.0, "guest's_Hirshfeld_moment_μB": 0.41, "highest_filled_level": {"over_the_film's_valence_edge_eV": 0.88, "share_on_the_guest": 0.36}, "lowest_empty_level": {"over_the_film's_valence_edge_eV": 1.98, "share_on_the_guest": 0.37}, "film's_strain_energy_eV": 3.4, "atoms_within_3.6_Å_of_the_guest_xyz": "N 1.84 -0.93 0.77; N -1.65 -0.29 1.58; Al 0.02 2.57 -0.70; Al -2.51 -1.42 0.37; Al 0.59 -0.98 -2.71; Al 1.66 -0.50 2.51; N -2.82 -0.56 -1.30; Al -2.18 0.96 -2.14; N -1.75 2.45 -1.10; N -1.35 -2.92 0.27; Al 2.21 -2.44 -0.28; N -0.78 0.25 -3.24; N 1.14 -2.58 -1.84; N 0.37 -1.82 2.93; Al 3.47 -0.18 0.36; N 0.68 3.41 0.75; Al 0.07 -3.17 1.62; N 1.08 2.62 -2.19"}, "highest_top": {"distance_from_the_lowest_site_Å": 2.5, "film's_bonds_changed_since_then": {"broken": {"Al–N": 5}, "made": {"Al–N": 4}}, "neighbours_Å": "N 2.04, N 2.40, N 2.47, Al 2.54, Al 2.68", "guest's_Bader_charge_e": 0.61, "cell's_moment_μB": 1.0, "guest's_Hirshfeld_moment_μB": 0.17, "film's_strain_energy_eV": 6.15, "atoms_within_3.6_Å_of_the_guest_xyz": "N -0.23 1.98 -0.44; N -2.19 0.34 0.91; N -1.17 -2.09 -0.61; Al 2.36 -0.34 0.88; Al 0.10 -2.55 0.83; N 1.96 -2.07 0.37; Al -1.90 2.16 0.24; Al -0.34 -1.69 -2.41; Al -2.78 -1.10 -0.29; N 1.43 -1.11 -2.42; Al -1.77 1.11 -2.26; N 2.99 0.73 -0.52; N 2.02 0.58 2.37; Al -1.75 -0.39 2.66; N -0.75 -1.99 2.51; Al 2.38 0.61 -2.33; Al 0.88 3.03 -1.30; Al 0.50 3.19 1.37"}, "hops": [{"top_eV": 3.07, "neighbours_at_the_top_Å": "N 2.44, N 2.48, N 2.55, Al 2.61, Al 2.67, N 2.67, Al 2.72, Al 2.77", "next_site_eV": 2.76, "neighbours_there_Å": "N 2.19, N 2.33, Al 2.54, N 2.74, Al 2.88, Al 2.91", "guest_moves_Å": 1.6, "film's_largest_move_Å": 2.0}, {"top_eV": 5.1, "neighbours_at_the_top_Å": "N 2.04, N 2.40, N 2.47, Al 2.54, Al 2.68", "next_site_eV": 3.94, "neighbours_there_Å": "N 2.25, N 2.33, Al 2.66, N 2.69, N 2.70, Al 2.75, Al 2.94, Al 2.95", "guest_moves_Å": 3.3, "film's_largest_move_Å": 1.4, "lesser_sites_passed": 2}, {"top_eV": 4.94, "neighbours_at_the_top_Å": "N 2.22, N 2.50, N 2.54, Al 2.57, Al 2.63", "next_site_eV": 1.25, "neighbours_there_Å": "N 2.34, N 2.46, N 2.56, Al 2.67", "guest_moves_Å": 4.3, "film's_largest_move_Å": 2.4, "lesser_sites_passed": 2}, {"top_eV": 2.83, "neighbours_at_the_top_Å": "N 2.41, N 2.54, N 2.61, Al 2.63, Al 2.66, Al 2.75, N 2.75, Al 2.79", "next_site_eV": 2.25, "neighbours_there_Å": "N 2.19, Al 2.61, N 2.71, Al 2.88, Al 2.92, Al 3.01", "guest_moves_Å": 2.2, "film's_largest_move_Å": 2.4, "lesser_sites_passed": 1}, {"top_eV": 2.62, "neighbours_at_the_top_Å": "N 2.39, N 2.51, Al 2.52, N 2.57, Al 2.61, N 2.76, Al 2.87", "next_site_eV": 2.14, "neighbours_there_Å": "N 2.34, N 2.47, Al 2.48, N 2.55, Al 2.64, N 2.73, Al 3.07", "guest_moves_Å": 0.7, "film's_largest_move_Å": 1.7}, {"top_eV": 3.25, "neighbours_at_the_top_Å": "N 2.23, Al 2.41, Al 2.63, N 2.71, N 2.74, Al 2.79", "next_site_eV": 3.23, "neighbours_there_Å": "N 2.25, Al 2.42, N 2.59, Al 2.60, Al 2.68, N 2.72", "guest_moves_Å": 1.3, "film's_largest_move_Å": 0.5}], "film's_bonds_changed_at_the_end": {"broken": {"Al–N": 6}, "made": {"Al–N": 5}}, "lasting_change_in_the_film_eV": -0.95}}, "cell 2": {"search": "4 paths that a learned potential proposed, 621 pulls and 26 bands met 117 sites and 45 converged saddles, in 16,956 force calls, of which the last 4,753 gained little or nothing.", "barrier_eV": {"r²SCAN": 4.01, "r²SCAN+rVV10": 4.05, "PBEsol": 3.81, "HSE06": 3.91, "DD-PBE0": 3.93}, "r²SCAN": {"lowest_site": {"film's_bonds_changed": {"broken": {"Al–N": 8}, "made": {"Al–N": 7}}, "neighbours_Å": "N 2.26, N 2.46, Al 2.71, Al 2.91", "guest's_Bader_charge_e": 0.49, "cell's_moment_μB": 1.0, "guest's_Hirshfeld_moment_μB": 0.29, "highest_filled_level": {"over_the_film's_valence_edge_eV": 0.9, "share_on_the_guest": 0.24}, "lowest_empty_level": {"over_the_film's_valence_edge_eV": 1.91, "share_on_the_guest": 0.26}, "film's_strain_energy_eV": 1.86, "atoms_within_3.6_Å_of_the_guest_xyz": "N 0.97 -1.67 1.17; N 1.37 -0.79 -1.88; Al -1.31 -2.27 -0.67; N 2.69 0.48 0.46; N -0.82 1.22 -2.37; Al 1.63 1.63 1.78; Al -0.13 -0.51 -2.88; Al 2.58 0.56 -1.44; N -2.56 -1.62 0.54; Al 0.69 -1.02 2.90; Al 2.80 -1.32 0.93; Al 0.16 2.73 -1.72; N -0.22 2.45 2.17; N -2.74 1.47 1.09; N -1.13 -0.45 3.11; N -1.48 -1.80 -2.48; Al -1.63 1.31 2.74; Al -3.45 -0.01 0.08; N 1.97 2.40 -1.60; Al -1.52 3.11 0.95"}, "highest_top": {"distance_from_the_lowest_site_Å": 5.3, "film's_bonds_changed_since_then": {"broken": {"Al–N": 11}, "made": {"Al–N": 10}}, "neighbours_Å": "N 2.30, N 2.43, N 2.64, N 2.71, Al 2.75, Al 2.79, Al 2.90", "guest's_Bader_charge_e": 0.31, "cell's_moment_μB": 1.0, "guest's_Hirshfeld_moment_μB": 0.33, "highest_filled_level": {"over_the_film's_valence_edge_eV": 0.73, "share_on_the_guest": 0.28}, "lowest_empty_level": {"over_the_film's_valence_edge_eV": 1.63, "share_on_the_guest": 0.3}, "film's_strain_energy_eV": 3.82, "atoms_within_3.6_Å_of_the_guest_xyz": "N -1.89 0.40 -1.25; N 2.38 -0.44 -0.17; N 0.78 0.59 2.46; Al -2.65 -0.41 0.18; N -1.88 -0.04 1.95; Al 2.30 0.93 1.19; Al 0.92 -2.60 0.42; Al 2.08 -0.05 -2.02; Al 0.68 2.59 -1.12; Al -1.10 -0.19 -2.78; Al -0.39 -0.94 2.83; Al -0.92 1.48 2.48; N 0.61 -0.96 -2.88; N 1.75 2.53 0.39; N 1.80 1.72 -2.22; N 0.40 -2.52 2.26; N -0.19 -3.35 -0.84"}, "hops": [{"top_eV": 3.34, "neighbours_at_the_top_Å": "N 2.10, N 2.31, Al 2.73, Al 2.81, Al 3.17", "next_site_eV": 2.65, "neighbours_there_Å": "N 2.14, N 2.21, N 2.55, Al 2.63", "guest_moves_Å": 2.1, "film's_largest_move_Å": 1.6, "lesser_sites_passed": 3}, {"top_eV": 3.87, "neighbours_at_the_top_Å": "N 2.36, N 2.41, N 2.41, Al 2.54, Al 2.66, N 2.68, Al 2.95", "next_site_eV": 2.55, "neighbours_there_Å": "N 2.22, N 2.59, Al 2.60, N 2.69, Al 2.85", "guest_moves_Å": 1.8, "film's_largest_move_Å": 3.0, "lesser_sites_passed": 4}, {"top_eV": 4.01, "neighbours_at_the_top_Å": "N 2.30, N 2.43, N 2.64, N 2.71, Al 2.75, Al 2.79, Al 2.90", "next_site_eV": 3.2, "neighbours_there_Å": "N 2.44, N 2.50, N 2.51, Al 2.66, N 2.71, Al 2.76, Al 2.78", "guest_moves_Å": 2.6, "film's_largest_move_Å": 2.1, "lesser_sites_passed": 2}, {"top_eV": 3.9, "neighbours_at_the_top_Å": "N 2.27, N 2.65, Al 2.65, N 2.71, N 2.72", "next_site_eV": 0.68, "neighbours_there_Å": "N 2.19, N 2.29, Al 2.76, Al 2.93, Al 3.01", "guest_moves_Å": 0.5, "film's_largest_move_Å": 3.1, "lesser_sites_passed": 3}, {"top_eV": 3.87, "neighbours_at_the_top_Å": "N 2.21, N 2.47, Al 2.64, Al 2.64, N 2.65", "next_site_eV": 1.05, "neighbours_there_Å": "N 2.50, N 2.61, Al 2.66, N 2.67, N 2.76, Al 2.80, Al 2.82, Al 2.87, Al 3.02", "guest_moves_Å": 3.6, "film's_largest_move_Å": 1.9, "lesser_sites_passed": 1}, {"top_eV": 3.48, "neighbours_at_the_top_Å": "N 2.27, N 2.37, N 2.39, Al 2.46", "next_site_eV": 2.86, "neighbours_there_Å": "N 2.30, N 2.33, Al 2.57", "guest_moves_Å": 2.8, "film's_largest_move_Å": 1.7, "lesser_sites_passed": 2}], "film's_bonds_changed_at_the_end": {"broken": {"Al–N": 15}, "made": {"Al–N": 13}}, "lasting_change_in_the_film_eV": 1.29}}, "cell 3": {"search": "4 paths that a learned potential proposed, 231 pulls and 15 bands met 82 sites and 13 converged saddles, in 8,840 force calls, of which the last 4,874 gained little or nothing.", "barrier_eV": {"r²SCAN": 4.3, "r²SCAN+rVV10": 4.38, "PBEsol": 4.27, "HSE06": 4.14, "DD-PBE0": 4.19}, "r²SCAN": {"lowest_site": {"film's_bonds_changed": {"broken": {"Al–N": 1}, "made": {"Al–N": 1}}, "neighbours_Å": "N 2.35, N 2.59, N 2.72, Al 2.85, Al 2.96, Al 2.97, Al 3.07, Al 3.15", "guest's_Bader_charge_e": 0.43, "cell's_moment_μB": 1.0, "guest's_Hirshfeld_moment_μB": 0.4, "highest_filled_level": {"over_the_film's_valence_edge_eV": 0.49, "share_on_the_guest": 0.36}, "lowest_empty_level": {"over_the_film's_valence_edge_eV": 1.55, "share_on_the_guest": 0.35}, "film's_strain_energy_eV": 1.28, "atoms_within_3.6_Å_of_the_guest_xyz": "N -2.09 -0.88 -0.60; N -1.05 -0.95 2.17; N 2.55 0.48 -0.83; Al -1.78 -2.04 0.84; Al -0.60 2.75 0.42; Al 0.53 -1.98 2.12; Al 2.29 -1.36 -1.29; Al 1.46 1.58 -2.05; N 2.00 -0.72 2.11; Al -0.66 -0.58 -2.94; N -2.13 2.21 -0.68; Al 1.11 1.30 2.64; N 0.90 2.94 -0.83; N -0.49 2.22 2.27; Al 3.06 0.43 0.93; Al -1.75 0.72 2.65; Al -3.18 0.70 -0.30; N -0.13 1.17 -3.06; N 0.82 -1.68 -2.81; N -0.22 -3.23 1.01; N 2.42 2.07 1.64"}, "highest_top": {"distance_from_the_lowest_site_Å": 3.6, "film's_bonds_changed_since_then": {"broken": {"Al–N": 5}, "made": {"Al–N": 5}}, "neighbours_Å": "N 2.20, N 2.27, N 2.56, Al 2.68, Al 2.73", "guest's_Bader_charge_e": 0.35, "cell's_moment_μB": 1.0, "guest's_Hirshfeld_moment_μB": 0.36, "highest_filled_level": {"over_the_film's_valence_edge_eV": 0.31, "share_on_the_guest": 0.31}, "lowest_empty_level": {"over_the_film's_valence_edge_eV": 1.3, "share_on_the_guest": 0.33}, "film's_strain_energy_eV": 6.92, "atoms_within_3.6_Å_of_the_guest_xyz": "N 0.15 1.65 1.44; N -0.48 1.66 -1.48; N 0.20 -2.35 -0.99; Al 2.35 -0.59 1.15; Al -1.25 -2.42 0.12; Al -1.85 2.05 -0.34; Al 1.71 2.30 0.82; Al -0.94 -1.71 -2.26; N -2.49 -1.56 -1.14; Al 0.29 0.88 3.09; N -0.50 -2.64 1.79; N 1.56 -0.57 2.78; N 3.14 1.02 0.60; Al -0.23 1.20 -3.21; Al 1.94 -2.80 -0.80; N 0.27 -0.68 -3.47"}, "hops": [{"top_eV": 4.3, "neighbours_at_the_top_Å": "N 2.20, N 2.27, N 2.56, Al 2.68, Al 2.73", "next_site_eV": 3.5, "neighbours_there_Å": "N 2.14, N 2.20, N 2.35, Al 2.72, Al 2.74, Al 2.86", "guest_moves_Å": 4.8, "film's_largest_move_Å": 1.2, "lesser_sites_passed": 2}, {"top_eV": 4.06, "neighbours_at_the_top_Å": "N 2.15, N 2.19, N 2.22, Al 2.67, Al 2.74, Al 2.96", "next_site_eV": 1.83, "neighbours_there_Å": "N 2.15, N 2.15, N 2.45, Al 2.64, Al 2.64, Al 2.94", "guest_moves_Å": 0.4, "film's_largest_move_Å": 1.5}, {"top_eV": 3.99, "neighbours_at_the_top_Å": "N 2.30, N 2.33, N 2.36, Al 2.66, Al 2.77", "next_site_eV": 3.17, "neighbours_there_Å": "N 2.34, N 2.36, N 2.37, N 2.48, Al 2.69, Al 2.71, Al 2.84", "guest_moves_Å": 2.2, "film's_largest_move_Å": 1.4, "lesser_sites_passed": 2}, {"top_eV": 4.12, "neighbours_at_the_top_Å": "N 2.33, N 2.36, N 2.50, N 2.53, Al 2.60, Al 2.78, Al 2.82", "next_site_eV": 3.54, "neighbours_there_Å": "N 2.33, N 2.33, N 2.52, N 2.57, Al 2.62, Al 2.77, Al 2.81", "guest_moves_Å": 0.2, "film's_largest_move_Å": 1.1, "lesser_sites_passed": 1}, {"top_eV": 4.21, "top_is": "the highest point of a pull or a band, as no saddle converged", "neighbours_at_the_top_Å": "N 2.12, N 2.29, Al 2.51, Al 2.68, N 2.75, N 2.75", "next_site_eV": 2.11, "neighbours_there_Å": "N 2.34, Al 2.65, N 2.72, Al 2.89, Al 2.92, Al 2.93", "guest_moves_Å": 3.5, "film's_largest_move_Å": 1.5, "lesser_sites_passed": 3}, {"top_eV": 3.18, "top_is": "the highest point of a pull or a band, as no saddle converged", "neighbours_at_the_top_Å": "N 2.30, Al 2.74, N 2.75, N 2.76, Al 2.90, Al 2.96, Al 3.05", "next_site_eV": 2.62, "neighbours_there_Å": "N 2.31, N 2.60, N 2.73, Al 2.80, Al 2.94, Al 3.01", "guest_moves_Å": 0.2, "film's_largest_move_Å": 0.8}], "film's_bonds_changed_at_the_end": {"broken": {"Al–N": 6}, "made": {"Al–N": 5}}, "lasting_change_in_the_film_eV": 0.95}}}, "doubts": ["Some of these results are doubtful; see the notes after them."], "notes_on_the_results": {"doubts": ["In cell 2 the guest leaves the film damaged, so a lower way probably exists, which may be a collective one.", "In cell 3 the guest leaves the film damaged, so a lower way probably exists, which may be a collective one."]}, "run_times": ["further relaxations at one charge, in r²SCAN at the searches' cutoff, in our DFT code, 3 runs (109 atoms): 49 to 71 s each on one H100.", "a stretch of the search for hops, in r²SCAN at the searches' cutoff, in our DFT code, 6 runs (109 atoms): 463 to 2,084 s each on one H100.", "searches for saddles and their ends with a learned potential, and not DFT, 6 runs (109 atoms): 359 to 620 s each on one shared H100.", "saddles from proposed paths, in r²SCAN at the searches' cutoff, in our DFT code, 3 runs (109 atoms): 114 to 160 s each on one H100.", "single points in r²SCAN, with the search for lower states, in our DFT code, 12 runs (108 to 109 atoms): 38 to 816 s each on 8 vCPUs (AMD EPYC 9755).", "single points in r²SCAN, then r²SCAN+rVV10, then PBEsol, with the search for lower states, in our DFT code, 9 runs (109 atoms): 124 to 372 s each on 8 vCPUs (AMD EPYC 9755).", "single points in HSE06, then DD-PBE0, with the search for lower states, in our DFT code, 9 runs (109 atoms): 20 to 34 s each on one H100.", "relaxations of the film with the guest taken out, in r²SCAN at the searches' cutoff, in our DFT code, 3 runs (108 atoms): 228 to 338 s each on 4 vCPUs (AMD EPYC 9755)."]}